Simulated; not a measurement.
{"formula": "RuSeS", "space_group": "P2_13", "property": "surface energy and band edges", "of": {"face": "(1 1 1)", "terminations": ["half a plane of S, with 3 Se at 0.78 Å beneath it as cut", "half a plane of S, with Se at 0.80 Å beneath it as cut"]}, "method": {"name": "r²SCAN on a slab", "program": "dft"}, "notes": ["The cut leaves half of one plane on each side, and a face that ends in a whole plane can have very different values.", "The cut breaks 7.7 Ru–S (2.38 Å), 5.1 Ru–Se (2.46 Å) and 4.3 Se–S (2.34 Å) bonds per nm², for the two new faces together.", "The slab's two sides differ, so its energy and stress are their means, and any pair of numbers is in the order of the terminations.", "The slab is bare and stoichiometric. A learned potential (PET-OMat) chose its cut."], "caution": "Some of these results are doubtful; see the notes after them.", "structure": {"cell": {"a": 5.804}, "sites": [["Ru", "4a", 0.008, 0.008, 0.008], ["Se", "4a", 0.3821, 0.3821, 0.3821], ["S", "4a", 0.6151, 0.6151, 0.6151]], "relaxed_in": "r²SCAN", "starting_structure": "a calculated one from the Materials Project", "slab": {"atoms": 144, "thickness_A": 20.1, "surface_cell": {"a": 8.21, "b": 14.22, "gamma": 90.0}}}, "values": {"mean_surface_energy_J_per_m2": null, "ionisation_energy_eV": null, "electron_affinity_eV": null}, "ground_state": {"method": "r²SCAN", "program": "dft", "energy_above_hull_meV_per_atom": 18, "magnetic_order": "none"}, "notes_on_the_results": {"notes": ["As cut, the slab has an electric field inside, from a polar cut or from charge that passes between its sides, and it wasn't relaxed. Another termination of this face needn't have one. Such a field tilts a slab's levels, and makes its energy depend on its thickness. So its figures are unreliable, and none is given as a value.", "The remaining notes are on the crystal's structure and ground state.", "At its size, the gap in r²SCAN is typically 20 to 40% too narrow, by our tests, and can be under half the real one."], "on_the_method": {"known_error": "None applies, since it gives no value."}}, "run_times": {"this_property": ["The learned potential PET-OMat, first guess at the structure, which DFT may not use (12 atoms): 7 s on 4 vCPUs (Intel Xeon).", "The learned potential PET-OMat, screening and relaxations of candidate slabs, 3 runs (at most 128 atoms): from 44 s (1 face) to 2.3 min (8 faces) on 16 vCPUs (Intel Xeon), summing to 4.5 min.", "r²SCAN relaxation in a fixed cell, 2 runs (cell with vacuum): 1.7 min (24 atoms, 16 k-points, 6 steps) and 6.2 min (36 atoms, 12 k-points, 7 steps) on 4 vCPUs.", "r²SCAN relaxation in a fixed cell, 5 runs (cell with vacuum): from 29 s (36 atoms, 16 k-points, 4 steps) to 70 s (72 atoms, 25 k-points, 5 steps) on 16 vCPUs (AMD EPYC), summing to 3.9 min.", "r²SCAN single point, 9 runs: from 17 s (24 atoms, 9 k-points, cell with vacuum) to 4.9 min (12 atoms, 980 k-points) on 4 vCPUs, summing to 11 min.", "r²SCAN single point, 10 runs: from 16 s (48 atoms, 9 k-points, cell with vacuum) to 17 min (144 atoms, 28 k-points, cell with vacuum) on 16 vCPUs, summing to 27 min.", "r²SCAN single point with band energies, 2 runs (cell with vacuum): 50 s (36 atoms, 25 k-points, bands at 28 k-points) and 1.8 min (60 atoms, 20 k-points, bands at 22 k-points) on 16 vCPUs (AMD EPYC).", "r²SCAN single point with band energies (12 atoms, 5×5×5 k-mesh, bands at 1 k-point): 11 s on 4 vCPUs (Intel Xeon).", "HSE06 single point with band energies (12 atoms, 5×5×5 k-mesh, bands at 1 k-point): 29 s on 16 vCPUs (AMD EPYC).", "HSE06 single point, 3 runs (cell with vacuum): from 35 s (24 atoms, 9 k-points) to 3.1 min (48 atoms, 9 k-points) on 16 vCPUs (AMD EPYC), summing to 4.9 min.", "Together these used 13 vCPU-hours.", "These runs were for 4 cuts of its faces together."]}}